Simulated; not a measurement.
{"formula": "FeReF6", "space_group": "C2/m", "property": "electric field gradients and quadrupole couplings", "method": {"name": "r²SCAN+U (U = 2.5 eV on Fe)", "program": "dft", "known_error": "In our tests on 74 crystals, none a known magnet or with a U, 83 quadrupole couplings lay typically 10% from the measured ones, but small ones can be far off, and in four salts with nearly degenerate d orbitals Fe's Mössbauer splittings were mostly 1.6 to 3 times too large."}, "notes": ["The gradients are for atoms at rest. Vzz is the tensor's principal value of largest size. A coupling is the size of eQVzz/h, for the isotope's tabulated quadrupole moment Q (Stone, IAEA, INDC(NDS)-0833, 2021). A site's number counts its element's sites in the structure's order. The gradients are calculated with harder PAW data than usual, which can change the gradients at elements other than Re by about a tenth.", "Spin–orbit coupling is left out, which can move the gradients at and beside Re. In our tests it moved some heavy elements' by next to nothing, and Bi's in Bi₂Se₃ by over half.", "The gradients are those of the magnetic state, whose order, uneven filling of the orbitals or slight distortion can give a site a gradient or an asymmetry that the structure's symmetry forbids. Where it makes a site's atoms differ, the largest is given. An NQR line leaves out the hyperfine field of that order, which would split it.", "The remaining notes are on the crystal's structure and ground state.", "With spin–orbit coupling a gap in r²SCAN+U is usually too narrow, so it needn't be nearer the real one than the gap without.", "The magnetic orders were compared without spin–orbit coupling, which is strong on Re, and can change which is lowest.", "r²SCAN+U can choose the wrong magnetic order, or give one to a crystal that really has none."], "caution": "The crystal's structure or ground state is in some doubt; see the notes after the results.", "structure": {"cell": {"a": 9.203, "b": 5.744, "c": 5.237, "beta": 124.15}, "sites": [["Fe", "2a", 0, 0, 0], ["Re", "2d", 0, 0.5, 0.5], ["F", "4i", 0.2587, 0, 0.3916], ["F", "8j", 0.0631, 0.2586, 0.8096]], "relaxed_in": "r²SCAN+U (U = 2.5 eV on Fe)", "starting_structure": "a calculated one from the Alexandria database"}, "values": {"sites": {"Fe": {"Vzz_1e21_V_per_m2": 21.2, "asymmetry": 0.08}, "Re": {"Vzz_1e21_V_per_m2": -1.95, "asymmetry": 0.6, "Vzz_axis": "towards a neighbouring F", "isotope": "187Re", "quadrupole_coupling_size_MHz": 91.6, "highest_NQR_line_MHz": 25.9}, "F1": {"Vzz_1e21_V_per_m2": 12.4, "asymmetry": 0.17}, "F2": {"Vzz_1e21_V_per_m2": 13.4, "asymmetry": 0.04}}}, "ground_state": {"method": "r²SCAN+U", "program": "dft", "energy_above_hull_meV_per_atom": 9, "magnetic_order": "ferrimagnetic"}, "notes_on_the_results": {"notes": ["By Löwdin's projections, Re's d orbitals hold 4.63 electrons, and dxy + dx²−y² − (dxz + dyz)/2 − dz² is −0.01, with z along the axis of Vzz. These counts move charge from anions to cations, so they compare only between sites with like neighbours, and to about 0.03 electron. A positive imbalance makes Vzz more positive, but uneven p orbitals, which aren't counted, often outweigh it.", "The remaining notes are on the crystal's structure and ground state.", "The crystal lies 9 meV per atom above another structure of this formula, one from our own calculations in space group P-1.", "The electrons with a U may settle in several states, and this is the lowest that a search found in this cell.", "The crystal has moments on Re, which has no U, and in our tests on such compounds the gap in r²SCAN+U was typically a third of HSE06's."]}, "run_times": {"this_property": ["r²SCAN+U single point with electric field gradients (8 atoms, 7×7×7 k-mesh, spin-polarised, 800 eV cutoff): 15 s on 16 vCPUs (AMD EPYC).", "r²SCAN+U single point (8 atoms, 7×7×7 k-mesh, spin-polarised): 24 s on 16 vCPUs (Intel Xeon).", "Together these used 10 vCPU-minutes."]}}